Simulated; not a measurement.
{"formula": "MgV2O6", "space_group": "C2/m", "property": "electronic permittivity and Born charges", "method": {"name": "HSE06 perturbation theory, with the ions held, on the structure from r²SCAN", "program": "dft", "known_error": "In our tests of HSE06 on 19 crystals without moments, the electronic permittivity was typically 2% from the measured one, and at worst 35% too low."}, "notes": ["The indices and the reflectance, at normal incidence, hold well below the gap and above the vibrations, and the polarisability is by Clausius and Mossotti's relation. A single permittivity is a mean over directions, and the single index and the reflectance follow from the mean electronic permittivity. The principal indices are listed lowest first, and the birefringence is their spread.", "Tensors have x along a and y in the plane of a and b, and a Born tensor is that of the atom at its site's listed position, with a row for each direction of the field. An element's sites are numbered in the structure's order.", "The structure's stability wasn't tested in HSE06.", "The remaining notes are on the crystal's structure and ground state.", "A real form can lie above another if it is made at high pressure or temperature. DFT can also misrank two forms, as r²SCAN puts rutile above anatase, and hcp Co above bcc.", "In our tests on thirteen oxides of pentavalent V, the gap in r²SCAN was from 13% narrower than the measured one to 30% wider, and more often wider."], "caution": "The crystal's structure or ground state is in some doubt; see the notes after the results.", "structure": {"cell": {"a": 9.327, "b": 3.439, "c": 6.785, "beta": 111.56}, "sites": [["Mg", "2a", 0, 0, 0], ["V", "4i", 0.1953, 0, 0.6597], ["O", "4i", 0.0418, 0, 0.7268], ["O", "4i", 0.3084, 0, 0.4363], ["O", "4i", 0.3489, 0, 0.8853]], "relaxed_in": "r²SCAN", "starting_structure": "a calculated one from the Open Quantum Materials Database"}, "values": {"electronic_permittivity": 4.31, "refractive_index": 2.08, "principal_refractive_indices": [1.919, 2.08, 2.222], "birefringence": 0.303, "reflectance_below_the_gap": 0.123, "electronic_polarisability_Å3_per_formula_unit": 12.7, "electronic_permittivity_tensor": [[4.32, 0, 0.06], [0, 4.94, 0], [0.06, 0, 3.69]], "born_charges_e": [{"site": "Mg", "mean": 2.67, "tensor": [[2.99, 0, -0.68], [0, 2.14, 0], [0.59, 0, 2.88]]}, {"site": "V", "mean": 4.87, "tensor": [[4.8, 0, 0.56], [0, 6.4, 0], [0.06, 0, 3.42]]}, {"site": "O1", "mean": -1.78, "tensor": [[-3.25, 0, 0.42], [0, -0.93, 0], [0.28, 0, -1.15]]}, {"site": "O2", "mean": -2.63, "tensor": [[-1.28, 0, 0.43], [0, -5.36, 0], [0.58, 0, -1.24]]}, {"site": "O3", "mean": -1.8, "tensor": [[-1.77, 0, -1.06], [0, -1.18, 0], [-1.22, 0, -2.46]]}]}, "ground_state": {"method": "r²SCAN", "program": "dft", "energy_above_hull_meV_per_atom": 13, "magnetic_order": "none"}, "notes_on_the_results": {"notes": ["The remaining notes are on the crystal's structure and ground state.", "The crystal's relaxation began in space group P-1 with 9 atoms in the primitive cell, and ended within 0.03 Å of the higher symmetry of space group C2/m.", "The crystal lies 13 meV per atom above another structure of this formula, one built by analogy with a form of NiV₂O₆, in space group C2/c."]}, "run_times": {"this_property": ["HSE06 single point (9 atoms, 30 k-points): 7 s on 16 vCPUs (Intel Xeon).", "HSE06 DFPT permittivity and Born charges with their ground state (9 atoms, 30 k-points, further k-points of its own for the field's response): 49 s on 16 vCPUs (Intel Xeon).", "Together these used 15 vCPU-minutes."]}}